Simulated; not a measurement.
{"formula": "GaIrO4", "space_group": "P2_1/c", "property": "Bader charges", "method": {"name": "r²SCAN, with Bader's analysis of the density", "program": "our DFT code", "known_error": "In our tests on over 100 crystals, our DFT code's and VASP's mean charges of an element differed by 0.01 e in the median, and by about 0.3 e at most, in perchlorates, where our DFT code's match a calculation with all the electrons."}, "notes": ["Sites are numbered by element in the order of the structure's list, and are given only where an element's atoms differ by 0.05 e or more.", "A Bader charge is not an oxidation state: in a salt it's usually smaller, and in an alloy it also counts how the atoms share the space.", "Our own script averages the atoms' charges, and gives any maximum of the density on a bond between two like atoms of a non-metal or metalloid to those atoms.", "Electrons between the atoms, as in an electride, count as an atom's unless the density has a maximum there.", "The values leave out spin–orbit coupling.", "The remaining notes are on the crystal's structure and ground state.", "Without a U, r²SCAN can turn an insulating oxide or halide with moments into a metal.", "The magnetic orders were compared without spin–orbit coupling, which is strong on Ir, and can change which is lowest.", "r²SCAN can give a metal moments that are too large, or that the real one lacks, and can choose the wrong order."], "caution": "The crystal's structure or ground state is in some doubt; see the notes after the results.", "structure": {"cell": {"a": 5.48, "b": 4.499, "c": 5.418, "beta": 111.61}, "sites": [["Ga", "2a", 0, 0, 0], ["Ir", "2d", 0.5, 0, 0.5], ["O", "4e", 0.1542, 0.1889, 0.346], ["O", "4e", 0.3511, 0.6998, 0.6557]], "relaxed_in": "r²SCAN", "starting_structure": "a calculated one from the Open Quantum Materials Database"}, "values": {"mean_charges_e": {"Ga": 2.03, "Ir": 2.09, "O": -1.03}, "charges_of_unlike_sites_e": {"O1": -1.08, "O2": -0.98}, "mean_basin_volumes_Å3": {"Ga": 7.0, "Ir": 11.2, "O": 11.0}}, "ground_state": {"method": "r²SCAN", "program": "our DFT code", "energy_above_hull_meV_per_atom": 0, "magnetic_order": "antiferromagnetic"}, "notes_on_the_results": {"notes": ["The remaining notes are on the crystal's structure and ground state.", "Spin–orbit coupling takes the ground state's density of states at the Fermi level from 0.09 to 0.14 per eV per atom.", "By the formula's charges, its Ir has four 5d electrons, and in an octahedron spin–orbit coupling usually leaves such an ion with no moment (J = 0). So the real crystal may well have no moments on Ir, and no order of them. In our tests K₂OsBr₆ and Ba₂YIrO₆ kept their moments even with the coupling, though both are really non-magnetic (Warzanowski et al., doi:10.1103/PhysRevB.108.125120, 2023; and Hammerath et al., arXiv:1707.06027, 2017)."]}, "run_times": {"this_property": ["Our DFT code, r²SCAN single point with Bader charges (24 atoms, 360 k-points, spin-polarised): 79 s on 16 vCPUs (AMD EPYC)."]}}